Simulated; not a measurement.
{"formula": "Fe3(P2O7)2", "space_group": "P1", "property": "magnetic ground state among collinear orders", "method": {"name": "r²SCAN+U (U = 2.5 eV on Fe)", "program": "dft", "known_error": "On oxides and halides with a U in our tests, it told rightly whether a magnet has a net moment or is an antiferromagnet in 158 of 184, missed measured ordered moments by 0.3 μB on average, and gave an order to 10 of 11 that really have none. Its competing phases and elements may have used any of our builds. Put on one zero, their energies agreed within 0.13 meV per atom in nine of ten, but about one magnetic run in fifty ended in another state."}, "notes": ["The moments are spins alone, and a site's is that within a sphere whose radius is about 0.4 of its atom's shortest bond.", "A label such as Fe1 counts that element's sites, in the structure's order.", "In our tests on oxides, the gap in r²SCAN with a U missed measured ones by 0.5 eV on average, and was about as often too wide as too narrow."], "caution": "Some of these results are doubtful; see the notes after them.", "values": {"magnetic_order": "ferrimagnetic", "kind_of_order_is_decided_in_this_method": false, "net_moment_μB_per_formula_unit": 4.0, "magnetisation_T": 0.17, "site_moments_μB": {"Fe1": 3.38, "Fe2": -3.99, "Fe3": 3.92, "O2": -0.06, "O3": 0.08, "O4": -0.08, "O5": 0.08, "O6": -0.06, "O8": 0.08, "O9": 0.1, "O10": 0.04, "O11": 0.12, "O12": -0.07, "O13": -0.09}, "list_of_orders": [{"order": "spins opposed in none of the Fe1–Fe3 pairs at 3.23 Å, all of the Fe1–Fe2 pairs at 3.49 Å, all of the Fe1–Fe3 pairs at 4.40 Å and none of the Fe2–Fe3 pairs at 4.62 Å", "energy_meV_per_magnetic_atom": -10.3}, {"order": "the ground state's order (spins opposed in none of the Fe1–Fe3 pairs at 3.23 Å, all of the Fe1–Fe2 pairs at 3.49 Å, none of the Fe1–Fe3 pairs at 4.40 Å and all of the Fe2–Fe3 pairs at 4.62 Å)", "energy_meV_per_magnetic_atom": -9.7}, {"order": "spins opposed in all of the Fe1–Fe3 pairs at 3.23 Å, all of the Fe1–Fe2 pairs at 3.49 Å, none of the Fe1–Fe3 pairs at 4.40 Å and none of the Fe2–Fe3 pairs at 4.62 Å", "energy_meV_per_magnetic_atom": -9.4}, {"order": "parallel spins", "energy_meV_per_magnetic_atom": 0}]}, "structure": {"cell": {"a": 5.681, "b": 6.848, "c": 7.592, "alpha": 81.96, "beta": 76.3, "gamma": 75.02}, "sites": [["Fe", "1a", 0, 0, 0], ["Fe", "1a", 0.1311, 0.5567, 0.2831], ["Fe", "1a", 0.4815, 0.9484, 0.6693], ["P", "1a", 0.0339, 0.8066, 0.6539], ["P", "1a", 0.4548, 0.1847, 0.0183], ["P", "1a", 0.5825, 0.7952, 0.2574], ["P", "1a", 0.8662, 0.1773, 0.427], ["O", "1a", 0.0447, 0.0299, 0.5552], ["O", "1a", 0.1197, 0.6518, 0.518], ["O", "1a", 0.2055, 0.7977, 0.7858], ["O", "1a", 0.2849, 0.3756, 0.0931], ["O", "1a", 0.3276, 0.097, 0.898], ["O", "1a", 0.4301, 0.6762, 0.1968], ["O", "1a", 0.479, 0.0268, 0.1939], ["O", "1a", 0.5579, 0.7917, 0.4602], ["O", "1a", 0.5995, 0.1749, 0.5292], ["O", "1a", 0.7155, 0.1961, 0.9228], ["O", "1a", 0.7694, 0.814, 0.7617], ["O", "1a", 0.864, 0.7367, 0.1642], ["O", "1a", 0.9229, 0.382, 0.4213], ["O", "1a", 0.9404, 0.0867, 0.2494]], "relaxed_in": "r²SCAN+U (U = 2.5 eV on Fe)", "starting_structure": "a calculated one from the Alexandria database"}, "ground_state": {"method": "r²SCAN+U", "program": "dft", "energy_above_hull_meV_per_atom": 70}, "notes_on_the_results": {"notes": ["By their coarse meshes of k-points, the list's energies can be several meV off.", "The crystal lies 70 meV per atom above another structure of this formula, one from the Materials Project in space group Pnma.", "The magnetic order is undecided, since the lowest states are too close to rank with confidence. One of them has opposed spins and no net moment, and the values are for another. Spins are parallel out to 3.23 Å, and opposed in all of the Fe1–Fe2 pairs at 3.49 Å and in none of the Fe1–Fe3 pairs at 4.40 Å.", "No state is clearly lower than this one, of those found from 33 collinear starts. The list's distances and energies, per Fe, are from rougher runs with fewer k-points, on the structure relaxed from parallel spins. With the full k-points, and relaxed only where that promised a gain, this state lies 9.6 meV per Fe below parallel spins. Relaxing this order promised next to no gain, so its structure is the one to which the parallel start relaxed. The list leaves out further states, from −9.3 up.", "The electrons with a U may settle in several states, and this is the lowest that a search found in this cell."]}}